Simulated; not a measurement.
{"formula": "C13H16ClCuN3O3", "space_group": "P-1", "property": "refractive index and optical absorption", "method": {"name": "r²SCAN+rVV10 by independent particles, moved to HSE06's gap, without excitons, local fields, phonons or spin–orbit coupling", "program": "dft", "known_error": "We have no test on magnets, and in our tests on 54 other crystals with direct gaps over 1.2 eV, it missed the refractive index measured below the gap by 3% on average."}, "notes": ["The onsets share the error of HSE06's gap. In our tests on nine magnetic oxides of copper, HSE06's gap was always wider than the measured one, by 1.4 eV on average.", "Coordinates of k are in the reciprocal axes of the conventional cell.", "The remaining notes are on the crystal's structure and ground state.", "r²SCAN binds monovalent Cu in oxides too weakly against divalent Cu and the metal, by about 0.1 eV for each Cu atom in our test against measurement. So it makes Cu₂O unstable against CuO and Cu, though the real one is stable. r²SCAN binds monovalent Cu in halides too weakly against divalent Cu and the metal, by 0.3 to 0.5 eV for each Cu atom in our tests against measurement. So it makes the real CuCl, CuBr and CuI unstable, and halides with less Cu too stable.", "Without a U, the gap in r²SCAN+rVV10 of a compound with moments on an open d shell can be several times too narrow.", "r²SCAN+rVV10 can choose the wrong magnetic order, or give one to a crystal that really has none."], "caution": "Some of these results are doubtful; see the notes after them.", "values": {"refractive_index_at_long_wavelengths": 1.76, "electronic_permittivity": 3.09, "refractive_index_at_589_nm": 1.8, "refractive_index_at_589_nm_by_polarisation": {"at 26° from a": 1.55, "at 37° from c": 1.86, "at 36° from b": 1.97}, "birefringence_at_long_wavelengths": 0.379, "birefringence_at_589_nm": 0.427, "abbe_number": 24, "onset_of_direct_absorption_at_1_per_μm_eV": 3.97, "onset_above_band_gap_eV": 0.85, "onset_of_direct_absorption_at_10_per_μm_eV": 4.7, "direct_absorption_at_589_nm_per_μm": 0, "efficiency_of_an_ideal_solar_cell_0.5_μm_thick_by_direct_absorption_percent": 0.7}, "structure": {"cell": {"a": 7.109, "b": 8.771, "c": 11.415, "alpha": 101.65, "beta": 99.15, "gamma": 94.7}, "sites": [["N", "2i", 0.1856, 0.1558, 0.4913], ["N", "2i", 0.1955, 0.8543, 0.3349], ["N", "2i", 0.3073, 0.9319, 0.5473], ["H", "2i", 0.0839, 0.3568, 0.4538], ["H", "2i", 0.103, 0.7721, 0.1505], ["H", "2i", 0.144, 0.6036, 0.9301], ["H", "2i", 0.1613, 0.1794, 0.9594], ["H", "2i", 0.164, 0.5092, 0.6684], ["H", "2i", 0.1949, 0.5047, 0.1464], ["H", "2i", 0.2005, 0.9017, 0.0245], ["H", "2i", 0.2871, 0.2494, 0.0837], ["H", "2i", 0.3146, 0.3725, 0.8287], ["H", "2i", 0.3368, 0.633, 0.8522], ["H", "2i", 0.3393, 0.4406, 0.3424], ["H", "2i", 0.381, 0.6656, 1.0115], ["H", "2i", 0.3797, 0.9157, 0.9374], ["H", "2i", 0.3806, 0.8945, 0.6196], ["H", "2i", 0.3834, 0.0992, 0.7646], ["H", "2i", 0.3877, 0.6507, 0.534], ["Cu", "2i", 0.122, 0.0608, 0.3181], ["C", "2i", 0.1037, 0.8751, 0.8379], ["C", "2i", 0.1513, 0.3062, 0.5265], ["C", "2i", 0.1686, 0.74, 0.2327], ["C", "2i", 0.1966, 0.3894, 0.645], ["C", "2i", 0.2187, 0.5916, 0.2311], ["C", "2i", 0.2452, 0.8468, 0.9402], ["C", "2i", 0.268, 0.0839, 0.5762], ["C", "2i", 0.2774, 0.6766, 0.9331], ["C", "2i", 0.274, 0.8213, 0.4404], ["C", "2i", 0.2806, 0.3141, 0.7334], ["C", "2i", 0.2991, 0.557, 0.3411], ["C", "2i", 0.3171, 0.1616, 0.6992], ["C", "2i", 0.3262, 0.6713, 0.4462], ["O", "2i", 0.0347, 0.0066, 0.8489], ["O", "2i", 0.0492, 0.7784, 0.7372], ["O", "2i", 0.2218, 0.2788, 0.0114], ["Cl", "2i", 0.412, 0.1636, 0.2475]], "relaxed_in": "r²SCAN+rVV10", "starting_structure": "a measured one from the Crystallography Open Database"}, "ground_state": {"method": "r²SCAN+rVV10", "program": "dft", "energy_above_hull_meV_per_atom": 172, "magnetic_order": "antiferromagnetic", "kind_of_order_is_decided_in_this_method": false}, "notes_on_the_results": {"notes": ["Every transition is moved up by 1.57 eV, which makes the least direct gap 3.12 eV, as in HSE06. That is also its band gap.", "The transition across r²SCAN+rVV10's least direct gap, at the zone-boundary point k = (0.5, 0.5, −0.5), is forbidden or nearly so: its Kane energy 2|p|²/m is under 0.01 eV. The first transition at that point whose mean Kane energy is 1 eV or more lies 2.49 eV higher.", "Direct absorption that is under 1 per μm, but can still matter in a thick piece, begins at the least direct gap of 3.12 eV.", "Some polarisation reaches 1 per μm at 3.33 eV, but from 3.52 to 3.95 eV none does, and only at 4.83 eV do they all. The first polarisation lies at 35° from c and the last at 28° from a, 53° apart. In between, the strongest absorption falls back to 0.00 per μm, at 3.64 eV.", "Up to 10 eV, the mean ε₂, smoothed by 0.1 eV, has 6 peaks, of which the lowest in energy and the most prominent are 0.23 at 4.0 eV, 3.9 at 5.0 eV, 2.3 at 6.5 eV and 2.0 at 7.4 eV.", "Sunlight (AM1.5G) offers 1.3 mA/cm² above the band gap of 3.12 eV, of which a film 500 nm thick on a mirror, with no reflection at its front, absorbs 0.3. With only the radiative loss of a perfect absorber with that gap, a film's efficiency would be 0.7%. That is as uncertain as the absorption near the edge.", "The shift exceeds the gap that it corrects, so the strength of the absorption near the edge is uncertain. Where that absorption is strong, the index is uncertain too, even at long wavelengths. In a magnet one shift for all transitions is crude, and those within an ion's own shell, which colour many such crystals, are missing. Local fields, which are strong in a molecule or a molecular ion, would lower the index most along its bonds, and can halve the birefringence, though they hardly changed a carbonate's.", "A weaker band lies below the main absorption, and the onset at 1 per μm may be either's.", "The remaining notes are on the crystal's structure and ground state.", "Its volume ends 8% smaller than in the measured structure from which it began. The calculation leaves out thermal and zero-point expansion.", "The magnetic order is undecided, since the lowest states are too close to rank with confidence.", "The gap depends on the order: in r²SCAN+rVV10 and on the same k-points, another state, with a net moment of 1.0 μB per formula unit, has a gap that is 0.08 eV narrower."]}, "run_times": {"this_property": ["HSE06 single point with band energies (74 atoms, 12 k-points, bands at 6 k-points, spin-polarised): 2.0 min on 32 vCPUs (Intel Xeon).", "r²SCAN+rVV10 single point with independent-particle optics (74 atoms, 72 k-points, 36-point k-mesh for the optics, 298 bands, k·p interpolation between the k-points, spin-polarised): 3.9 min on 16 vCPUs (AMD EPYC).", "r²SCAN+rVV10 single point with independent-particle optics (74 atoms, 72 k-points, 1 k-point for the optics, 94 empty bands, spin-polarised): 4.6 min on 16 vCPUs (AMD EPYC).", "Together these used 3.3 vCPU-hours."]}}